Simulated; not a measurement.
{"material": "amorphous SiO₂/largely crystalline HfO₂ with an oxide layer of 50% Al and 50% Po", "family": "dipole layers between amorphous silica and largely crystalline hafnia", "design": {"dopant": "Al", "codopant": "Po", "share": 50}, "added_cations_1e14_per_cm2": {"Al": 3.63, "Po": 3.63}, "method": "Learned potentials made this structure. NEP89 quenched the two films, and PET-MAD relaxed them, and then, with every mass set to 25 u, melted the middle of the stack at 5000 K, held it at 3200 K for 4.5 ps, cooled it to 1400 K in 9 ps and then to 100 K, and relaxed it. r²SCAN at 500 eV (PAW, Γ point, dipole correction) then relaxed it for up to 12 steps, towards 0.12 eV/Å. Atoms tagged 0 stayed where the potentials put them, and those tagged 2 moved as one body. The undoped stacks' and crystalline oxides' values were calculated beforehand in the DFT code, with the same PAW files. A threshold shift is the vacuum step of a blank, which is the same stack with a layer of HfO₂, less this stack's.", "check_against_measurements": "This method missed its check: for six elements, differences between mean shifts were 0.32 V off, where 0.25 was allowed and predicting no change gives 0.44. That supports a large change's direction, and not its size. The other quantities are unchecked. Measured with Al alone, in other stacks: +40 mV for each 10¹⁴/cm² (Suarez-Segovia et al., IEEE Electron Device Letters), and +0.12 V for 0.56 nm of its oxide (Zheng et al., IEEE Transactions on Electron Devices, 2022). No measured shift was compared for Po.", "limits": "There is no silicon channel, gate metal or fixed charge, and the layer was put at the interface by hand. The potentials have no explicit long-range electrostatics. PET-MAD's energies favour large dipoles more than r²SCAN's do, so it probably exaggerates differences between layers. The slab's free faces can set its gap. The melt's height is fixed by an assumed volume for each oxide, which the added thickness mostly repeats.", "note": "This is one small glass. Its step scatters from glass to glass by 0.6 to 1.2 V, depending on the layer, so only the mean of many is a prediction. A state's shares are as the DFT code divides it among the atoms, and another division would give other shares.", "zero_of_the_shifts": "The blank only adds HfO₂ to HfO₂, which should shift nothing, yet its vacuum step lies 0.26 ± 0.05 V from that of the stack with no layer, for an unknown cause. So the zero of these shifts is unsure by about that much, and those from the blank were mostly more negative than the measured ones.", "threshold_shift_of_all_cells_V": {"mean": -0.625, "standard_error": 0.078, "cells": 123, "mean_from_the_stack_with_no_layer": -0.358}, "r2SCAN": {"vacuum_step_hafnia_less_silica_eV": -0.226, "slab_gap_eV": 3.253, "highest_filled_state_shares": {"O": 0.95, "Si": 0.0, "Hf": 0.04, "Al": 0.0, "Po": 0.01}, "lowest_empty_state_shares": {"O": 0.5, "Si": 0.03, "Hf": 0.05, "Al": 0.01, "Po": 0.41}, "threshold_shift_V": -0.69, "largest_force_left_eV_per_angstrom": 0.102, "dopants": {"Al": {"effective_coordination_number": 4.38, "oxygen_bond_angstrom": 1.815, "share_of_its_oxygens_on_Si": 0.12, "share_of_its_oxygens_on_Hf": 0.71}, "Po": {"effective_coordination_number": 3.45, "oxygen_bond_angstrom": 2.045, "share_of_its_oxygens_on_Si": 0.38, "share_of_its_oxygens_on_Hf": 0.38}}, "Si_O_Si_bridges": 42, "oxygens_on_one_Si": 12, "O_O_bonds": 0}, "structure_from_the_learned_potentials": {"cell_angstrom": [10.5, 10.5, 30.0], "elements": "O O O O O O O O O O Si O O Si O Si O Si Si Si O O Si O Si Si O O O O O O O O O Si Si Si Si O O O O Si Si Si Si O O O O O O Si O Si Si Si O Si Si O O O Si O O O O O O O O O Hf O O Hf O O O O Hf Hf O Hf Hf O O O O O O O Hf Hf Hf O O O Hf O O O O Hf O O O O O Hf Hf O O O O Hf O O O Hf Hf O O Hf Hf O O O Hf O Hf O O Hf Hf O Hf O Hf O O O O O O O Al O Al O Po O O O Po O Al Po O O O Al Po O", "tags": "1111110101100110011011001100011111101000000011001010110101000101010000002122121222221111211211111221122111122212122222112121221122222111112122111111111111111111111111", "positions_angstrom": [[8.357, 7.141, 11.028], [2.314, 6.982, 12.556], [8.729, 9.697, 10.717], [0.816, 0.362, 10.676], [9.882, 5.199, 11.502], [10.293, 6.591, 14.302], [4.453, 9.65, 7.161], [9.857, 1.368, 14.619], [8.537, 1.467, 6.712], [6.255, 8.428, 10.277], [2.476, 3.319, 12.701], [7.376, 3.233, 5.399], [0.946, 4.693, 7.401], [7.648, 8.348, 17.192], [5.864, 0.339, 11.1], [6.876, 3.673, 9.323], [5.668, 2.308, 6.924], [6.478, 0.181, 12.606], [1.089, 1.992, 10.6], [7.638, 4.477, 6.44], [7.535, 4.704, 10.381], [6.999, 2.12, 9.747], [7.037, 1.801, 6.185], [3.736, 7.984, 9.22], [0.131, 0.873, 15.991], [10.056, 10.163, 9.917], [4.227, 7.091, 6.813], [0.634, 2.072, 6.993], [2.06, 8.692, 7.294], [7.129, 9.754, 16.632], [8.896, 3.468, 13.293], [9.272, 4.724, 16.269], [7.778, 1.129, 12.888], [10.231, 2.638, 11.214], [8.267, 0.41, 19.148], [10.15, 5.696, 7.425], [7.614, 8.574, 11.141], [1.544, 3.213, 7.73], [5.978, 0.838, 9.572], [6.539, 0.26, 5.808], [0.088, 8.867, 9.127], [5.784, 6.479, 8.79], [7.687, 3.846, 7.938], [4.573, 2.698, 8.05], [3.626, 6.033, 12.402], [5.076, 7.379, 9.933], [0.469, 8.68, 7.545], [9.09, 5.178, 6.3], [4.627, 6.632, 11.275], [5.279, 3.87, 8.965], [7.082, 9.117, 12.601], [10.352, 9.984, 6.769], [2.329, 2.147, 11.608], [8.525, 2.039, 13.978], [9.738, 0.863, 8.9], [10.128, 3.827, 12.312], [5.798, 6.813, 7.183], [8.824, 5.712, 10.394], [4.536, 1.378, 9.006], [9.944, 0.983, 7.299], [3.575, 8.362, 7.631], [4.428, 5.805, 13.774], [6.461, 5.6, 6.354], [3.179, 9.316, 17.422], [6.073, 9.755, 7.024], [5.352, 0.566, 13.674], [9.519, 5.755, 8.918], [6.605, 8.215, 6.872], [3.15, 3.108, 7.39], [6.627, 10.364, 8.44], [1.504, 2.949, 9.318], [10.481, 7.232, 7.028], [4.687, 1.346, 22.783], [3.753, 3.257, 16.635], [1.185, 8.067, 24.173], [1.182, 9.321, 22.59], [0.05, 7.029, 17.262], [6.433, 5.483, 23.072], [2.99, 5.276, 20.8], [1.187, 6.596, 22.785], [6.433, 4.108, 24.543], [8.181, 9.323, 22.59], [9.934, 5.484, 23.073], [4.686, 2.816, 24.174], [1.637, 1.41, 16.024], [1.204, 3.793, 20.38], [1.109, 9.366, 20.471], [9.837, 5.17, 20.955], [8.184, 6.598, 22.783], [7.487, 2.998, 18.512], [1.498, 2.898, 18.534], [1.187, 4.07, 22.593], [6.44, 0.014, 20.988], [8.585, 8.299, 18.526], [6.145, 6.444, 19.351], [9.973, 6.583, 19.269], [1.368, 8.637, 17.202], [2.936, 1.668, 24.6], [2.934, 4.109, 24.551], [4.976, 4.843, 18.824], [8.131, 3.994, 20.418], [9.93, 1.669, 24.6], [2.936, 6.919, 24.601], [6.402, 5.233, 20.982], [4.672, 2.242, 19.019], [5.061, 9.394, 16.806], [2.835, 2.724, 20.849], [6.434, 9.359, 24.548], [8.185, 1.351, 22.774], [4.684, 6.598, 22.781], [6.198, 7.66, 17.667], [9.932, 0.233, 23.073], [4.539, 3.677, 20.52], [6.433, 6.917, 24.6], [9.934, 6.919, 24.599], [4.69, 9.322, 22.588], [4.681, 4.071, 22.592], [2.934, 0.233, 23.073], [2.976, 10.072, 20.861], [0.749, 10.38, 18.726], [1.183, 1.346, 22.79], [4.793, 9.166, 20.456], [4.686, 8.067, 24.172], [9.992, 0.113, 20.932], [2.935, 9.36, 24.542], [8.184, 2.817, 24.169], [6.427, 1.34, 19.36], [9.821, 2.723, 20.003], [8.184, 4.075, 22.587], [6.439, 1.666, 24.597], [8.183, 8.068, 24.174], [9.933, 4.111, 24.544], [6.437, 0.231, 23.072], [4.592, 0.808, 16.194], [1.099, 5.41, 19.185], [8.504, 3.107, 16.863], [8.247, 9.286, 20.42], [9.907, 8.04, 20.67], [1.184, 2.819, 24.177], [2.066, 8.018, 15.341], [2.935, 5.481, 23.077], [9.929, 9.36, 24.545], [1.576, 7.855, 19.227], [9.789, 1.607, 17.253], [3.104, 6.157, 17.551], [3.211, 4.546, 11.941], [5.339, 10.123, 18.767], [8.145, 7.339, 15.994], [4.216, 4.91, 17.195], [6.63, 8.031, 20.532], [9.925, 1.099, 19.18], [6.475, 2.704, 20.829], [4.957, 2.308, 14.927], [1.008, 3.871, 13.151], [3.223, 2.679, 13.956], [8.131, 5.619, 19.061], [6.121, 6.529, 14.725], [7.558, 2.393, 15.255], [9.644, 6.37, 15.926], [2.86, 1.65, 17.783], [0.072, 9.764, 16.079], [4.255, 7.378, 19.763], [5.654, 5.177, 16.14], [2.722, 6.375, 19.267], [1.003, 8.053, 13.715], [5.093, 8.132, 15.214]]}, "structure_after_r2SCAN": {"cell_angstrom": [10.5, 10.5, 30.0], "elements": "O O O O O O O O O O Si O O Si O Si O Si Si Si O O Si O Si Si O O O O O O O O O Si Si Si Si O O O O Si Si Si Si O O O O O O Si O Si Si Si O Si Si O O O Si O O O O O O O O O Hf O O Hf O O O O Hf Hf O Hf Hf O O O O O O O Hf Hf Hf O O O Hf O O O O Hf O O O O O Hf Hf O O O O Hf O O O Hf Hf O O Hf Hf O O O Hf O Hf O O Hf Hf O Hf O Hf O O O O O O O Al O Al O Po O O O Po O Al Po O O O Al Po O", "tags": "1111110101100110011011001100011111101000000011001010110101000101010000002122121222221111211211111221122111122212122222112121221122222111112122111111111111111111111111", "positions_angstrom": [[8.358, 7.136, 11.008], [2.461, 6.939, 12.649], [8.747, 9.696, 10.716], [0.844, 0.365, 10.666], [9.878, 5.182, 11.528], [10.453, 6.618, 14.382], [4.453, 9.65, 7.161], [10.003, 1.337, 14.71], [8.537, 1.467, 6.712], [6.264, 8.446, 10.26], [2.581, 3.294, 12.731], [7.376, 3.233, 5.399], [0.946, 4.693, 7.401], [7.874, 8.351, 17.261], [5.947, 0.357, 11.111], [6.876, 3.673, 9.323], [5.668, 2.308, 6.924], [6.576, 0.2, 12.621], [1.138, 1.992, 10.614], [7.638, 4.477, 6.44], [7.544, 4.694, 10.382], [7.002, 2.12, 9.723], [7.037, 1.801, 6.185], [3.736, 7.984, 9.22], [0.36, 0.841, 16.053], [10.072, 10.171, 9.922], [4.227, 7.091, 6.813], [0.634, 2.072, 6.993], [2.06, 8.692, 7.294], [7.395, 9.765, 16.676], [9.013, 3.415, 13.356], [9.46, 4.675, 16.31], [7.938, 1.059, 12.939], [10.293, 2.636, 11.241], [8.489, 0.433, 19.22], [10.15, 5.696, 7.425], [7.626, 8.575, 11.13], [1.544, 3.213, 7.73], [5.978, 0.838, 9.572], [6.539, 0.26, 5.808], [0.088, 8.867, 9.127], [5.784, 6.479, 8.79], [7.687, 3.846, 7.938], [4.573, 2.698, 8.05], [3.778, 6.01, 12.458], [5.086, 7.386, 9.931], [0.469, 8.68, 7.545], [9.09, 5.178, 6.3], [4.687, 6.616, 11.261], [5.279, 3.87, 8.965], [7.102, 9.108, 12.596], [10.352, 9.984, 6.769], [2.392, 2.145, 11.608], [8.663, 1.979, 14.046], [9.738, 0.863, 8.9], [10.202, 3.822, 12.341], [5.798, 6.813, 7.183], [8.836, 5.7, 10.406], [4.536, 1.378, 9.006], [9.944, 0.983, 7.299], [3.575, 8.362, 7.631], [4.694, 5.835, 13.765], [6.461, 5.6, 6.354], [3.411, 9.405, 17.418], [6.073, 9.755, 7.024], [5.467, 0.677, 13.664], [9.519, 5.755, 8.918], [6.605, 8.215, 6.872], [3.15, 3.108, 7.39], [6.627, 10.364, 8.44], [1.504, 2.949, 9.318], [10.481, 7.232, 7.028], [4.925, 1.38, 22.849], [3.941, 3.318, 16.68], [1.423, 8.101, 24.239], [1.42, 9.355, 22.656], [0.252, 7.003, 17.34], [6.672, 5.516, 23.139], [3.237, 5.317, 20.873], [1.425, 6.63, 22.851], [6.671, 4.142, 24.609], [8.419, 9.357, 22.656], [10.172, 5.518, 23.139], [4.925, 2.849, 24.241], [1.838, 1.445, 16.094], [1.424, 3.82, 20.464], [1.344, 9.401, 20.535], [10.068, 5.196, 21.014], [8.422, 6.632, 22.849], [7.706, 3.008, 18.526], [1.699, 2.859, 18.648], [1.426, 4.104, 22.659], [6.664, 0.049, 21.043], [8.796, 8.31, 18.602], [6.375, 6.482, 19.425], [10.204, 6.597, 19.357], [1.669, 8.559, 17.26], [3.174, 1.702, 24.666], [3.172, 4.143, 24.617], [5.166, 4.895, 18.879], [8.363, 4.022, 20.485], [10.168, 1.703, 24.666], [3.175, 6.953, 24.667], [6.629, 5.265, 21.034], [4.875, 2.264, 19.08], [5.314, 9.466, 16.86], [3.07, 2.775, 20.928], [6.672, 9.393, 24.614], [8.423, 1.385, 22.84], [4.923, 6.632, 22.847], [6.406, 7.694, 17.719], [10.17, 0.267, 23.14], [4.766, 3.715, 20.593], [6.671, 6.951, 24.666], [10.173, 6.953, 24.665], [4.929, 9.356, 22.654], [4.92, 4.104, 22.658], [3.172, 0.267, 23.139], [3.212, 10.104, 20.911], [0.99, 10.405, 18.786], [1.422, 1.38, 22.856], [5.027, 9.206, 20.533], [4.924, 8.101, 24.239], [10.232, 0.152, 20.985], [3.173, 9.394, 24.608], [8.423, 2.851, 24.235], [6.649, 1.375, 19.423], [10.026, 2.743, 20.072], [8.423, 4.109, 22.653], [6.677, 1.7, 24.664], [8.422, 8.102, 24.24], [10.171, 4.145, 24.61], [6.675, 0.264, 23.138], [4.887, 0.883, 16.239], [1.349, 5.434, 19.272], [8.716, 3.042, 16.89], [8.478, 9.315, 20.494], [10.148, 8.073, 20.733], [1.423, 2.853, 24.243], [2.32, 7.843, 15.433], [3.174, 5.515, 23.144], [10.168, 9.394, 24.611], [1.832, 7.883, 19.299], [9.994, 1.549, 17.309], [3.309, 6.251, 17.618], [3.379, 4.508, 12.021], [5.56, 10.156, 18.818], [8.342, 7.308, 16.081], [4.401, 4.977, 17.256], [6.862, 8.066, 20.588], [10.159, 1.11, 19.255], [6.715, 2.738, 20.879], [5.08, 2.372, 14.95], [1.111, 3.887, 13.129], [3.326, 2.632, 13.978], [8.362, 5.64, 19.125], [6.304, 6.584, 14.802], [7.673, 2.354, 15.305], [9.837, 6.335, 16.02], [3.071, 1.687, 17.848], [0.407, 9.721, 16.077], [4.49, 7.422, 19.834], [5.813, 5.222, 16.162], [2.972, 6.404, 19.359], [1.226, 8.022, 13.858], [5.289, 8.184, 15.262]]}, "run_times": ["melt and quench of 2 cells with the learned potential PET-MAD, 64 runs (166 atoms): 2,505 to 5,119 s each on 4 vCPUs (AMD EPYC, Intel Xeon).", "r²SCAN relaxation, 127 runs (166 atoms): 404 to 3,787 s each on 16 vCPUs (AMD EPYC, Intel Xeon).", "HSE06 single point, 4 runs (166 atoms): 652 to 1,815 s each on 16 vCPUs (AMD EPYC, Intel Xeon)."]}